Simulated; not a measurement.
{"formula": "Ga2SbAs", "space_group": "I-42d", "property": "surface energy and band edges", "of": {"face": "(1 0 1)", "termination": "half a plane of Ga, with Sb at 0.66 Å beneath it as cut"}, "method": {"name": "r²SCAN+rVV10 on a slab, with HSE06 for the band edges that are marked so", "program": "dft", "known_error": "In our tests on ten faces, ionisation energies were on average 0.4 eV off in HSE06 and 0.8 in r²SCAN, and up to 1.1 and 1.7 too low (MgO), and seven faces' affinities 0.3 and 0.4 eV off on average, and up to 0.9 and 1.2; the surface energy is untested."}, "notes": ["The band edges are the crystal's own, and leave out the face's states in the gap.", "The cut leaves half of one plane on each side, and a face that ends in a whole plane can have very different values.", "The cut breaks 7.8 Ga–Sb (2.63 Å) and 2.6 Ga–As (2.46 Å) bonds per nm², for the two new faces together.", "The slab is bare and stoichiometric. A learned potential (PET-OMat) chose its cut and starting positions, from which r²SCAN+rVV10 relaxed it, with its middle held. A reconstruction may have been missed.", "The remaining notes are on the crystal's structure and ground state.", "Without spin–orbit coupling, a narrow gap in r²SCAN+rVV10 of a compound of Sb, Te, Hg or Tl can be too wide as well as too narrow.", "With spin–orbit coupling a gap in r²SCAN+rVV10 is usually too narrow, so it needn't be nearer the real one than the gap without."], "caution": "Some of these results are doubtful; see the notes after them.", "structure": {"cell": {"a": 5.88, "c": 11.717}, "sites": [["Ga", "8d", 0.2749, 0.25, 0.125], ["Sb", "4a", 0, 0, 0], ["As", "4b", 0, 0, 0.5]], "relaxed_in": "r²SCAN+rVV10", "starting_structure": "a calculated one from the Alexandria database", "slab": {"atoms": 64, "thickness_A": 21.0, "surface_cell": {"a": 5.88, "b": 13.11, "gamma": 90.0}}}, "values": {"surface_energy_J_per_m2": 1.16, "ionisation_energy_eV": 4.81, "electron_affinity_eV": 4.11, "ionisation_energy_hse06_eV": 4.97, "electron_affinity_hse06_eV": 3.9, "gap_at_face_eV": 0.4, "filled_surface_states_above_valence_top_eV": 0.29, "tensile_surface_stress_averaged_over_directions_N_per_m": 0.6, "outer_atoms_move_out_from_slab_middle_A": {"Ga": -1.03}}, "ground_state": {"method": "r²SCAN+rVV10", "program": "dft", "energy_above_hull_meV_per_atom": 17, "magnetic_order": "none"}, "notes_on_the_results": {"notes": ["Relaxing moves Ga atoms by up to 1.1 Å, so the values are of a face that has rearranged, and may no longer end as it was cut.", "The values leave out spin–orbit coupling, which takes the crystal's gap from 0.70 to 0.55 eV, and can move both band edges.", "Another cut of this face gives 1.07 J/m², as the mean of its two sides.", "Another cut of this face gives 0.94 J/m², as the mean of its two sides."]}, "run_times": {"this_property": ["The learned potential PET-OMat, first guess at the structure, which DFT may not use (8 atoms): 9 s on 4 vCPUs (AMD EPYC).", "The learned potential PET-OMat, screening and relaxations of candidate slabs, 4 runs (at most 128 atoms): from 45 s (1 face) to 3.3 min (13 faces) on 16 vCPUs, summing to 6.1 min.", "r²SCAN+rVV10 relaxation in a fixed cell, 11 runs (cell with vacuum): from 31 s (24 atoms, 16 k-points, 4 steps) to 2.9 min (48 atoms, 8 k-points, 14 steps) on 16 vCPUs (AMD EPYC), summing to 16 min.", "r²SCAN+rVV10 single point, 19 runs: from 17 s (24 atoms, 12 k-points, cell with vacuum) to 6.9 min (64 atoms, 50 k-points, cell with vacuum) on 16 vCPUs (AMD EPYC), summing to 25 min.", "r²SCAN+rVV10 single point, 6 runs: from 15 s (8 atoms, 144 k-points) to 59 s (16 atoms, 105 k-points) on 4 vCPUs (AMD EPYC), summing to 3.2 min.", "r²SCAN+rVV10 single point with band energies, 4 runs (cell with vacuum): from 65 s (32 atoms, 25 k-points, bands at 28 k-points) to 3.3 min (64 atoms, 15 k-points, bands at 22 k-points) on 16 vCPUs (AMD EPYC), summing to 8.3 min.", "r²SCAN+rVV10 single point with band energies, 2 runs (8 atoms, bands at 1 k-point): 8 s (75 k-points) and 9 s (5×5×5 k-mesh) on 4 vCPUs (AMD EPYC).", "HSE06 single point with band energies (8 atoms, 75 k-points, bands at 3 k-points): 31 s on 16 vCPUs (Intel Xeon).", "HSE06 single point, 3 runs (24 atoms, cell with vacuum): from 6.7 min (9 k-points) to 14 min (12 k-points) on 16 vCPUs (AMD EPYC), summing to 28 min.", "HSE06 single point, 2 runs (48 atoms, 6 k-points, cell with vacuum): 31 to 45 min each on 32 vCPUs (AMD EPYC).", "Together these used 63 vCPU-hours.", "These runs were for 5 cuts of its faces together."]}}